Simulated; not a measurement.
{"formula": "YbNi4Tl", "space_group": "F-43m", "property": "magnetic ground state among collinear orders", "method": {"name": "r²SCAN", "program": "dft", "known_error": "On metals of V to Ni other than oxides and halides in our tests, it told rightly whether a magnet has a net moment or is an antiferromagnet in 82 of 96, made strong magnets' net moments 14% too large on average, and gave moments to 13 of 22 that have no magnetic order. Its competing phases and elements may have used any of our builds. Put on one zero, their energies agreed within 0.13 meV per atom in nine of ten, but about one magnetic run in fifty ended in another state."}, "notes": ["The moments are spins alone, and a site's is that within a sphere whose radius is about 0.4 of its atom's shortest bond.", "The values with spin–orbit coupling rest on a further run, with no atom moved and the spins started along c. All the others leave it out.", "Moments that are too large can reverse the polarisation's sign, as they do in iron.", "r²SCAN binds trivalent Yb too weakly, by about 0.6 eV for each Yb atom beyond its usual error, and divalent YbCl₂ by 0.4, in our tests against measurement. It also puts Yb's filled 4f levels too high, which narrows the gap of a compound of divalent Yb or closes it.", "In our tests r²SCAN made most magnetic metals' net moments too large, a few by over half. A weak moment can be several times too large, and even a large one may not be real."], "caution": "Some of these results are doubtful; see the notes after them.", "values": {"magnetic_order": "ferromagnetic", "kind_of_order_is_decided_in_this_method": false, "net_moment_μB_per_formula_unit": 0.84, "magnetisation_T": 0.12, "site_moments_μB": {"Yb": 0.11, "Ni": 0.23}, "spin_polarisation_at_fermi_level_percent": -45, "with_spin_orbit": {"sizes_of_spin_moments_μB": {"Yb": 0.16, "Ni": 0.27}, "net_spin_moment_μB_per_formula_unit": 1.05}, "without_it_on_the_same_k_points": {"sizes_of_spin_moments_μB": {"Yb": 0.16, "Ni": 0.28}, "net_spin_moment_μB_per_formula_unit": 1.1}, "list_of_orders": [{"order": "parallel spins", "energy_meV_per_magnetic_atom": 0}, {"order": "no moments", "energy_meV_per_magnetic_atom": 5.5}]}, "structure": {"cell": {"a": 6.99}, "sites": [["Yb", "4a", 0, 0, 0], ["Ni", "16e", 0.6243, 0.6243, 0.6243], ["Tl", "4c", 0.25, 0.25, 0.25]], "relaxed_in": "r²SCAN", "starting_structure": "a calculated one from the Alexandria database"}, "ground_state": {"method": "r²SCAN", "program": "dft", "energy_above_hull_meV_per_atom": 24}, "notes_on_the_results": {"notes": ["By their coarse meshes of k-points, the list's energies can be several meV off.", "The polarisation is averaged over about 0.1 eV, and is negative since it favours the minority spin.", "The magnetic order is undecided, since the lowest states are too close to rank with confidence. One of them has no moments, and the values are for another. DFT often gives a metal weak moments that the real one lacks, so this one's may not be real.", "This is the lowest state found from seven collinear starts. The list's distances and energies, per Ni, are from rougher runs with fewer k-points, on the structure relaxed from parallel spins. With the full k-points, and relaxed only where that promised a gain, the best other state lies 3.4 meV per Ni higher.", "Spin–orbit coupling takes the ground state's density of states at the Fermi level from 0.81 to 1.37 per eV per atom. So large a change may come from a sharp peak, and is then unreliable."]}}